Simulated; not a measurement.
{"series": "HI* + Cl* → HCl* + I* on Ru(0001)", "what_changes": "the layer that covers the face", "about": "These values are gathered from the members' own records, and the series may have further members that aren't given here. A pair of members is compared in the methods that have both. The methods disagree on it if two put it in opposite orders, each by more than any stated margin, and it's otherwise too close to tell if one is within that margin. Signs are counted likewise. A percentage is null where the mean size is within the margin. Agreement between methods doesn't show that they're right.", "quantities": [{"quantity": "the top above the reactants, in eV", "methods_and_checks": ["Plane-wave PAW DFT. rev-vdW-DF2 made the structures and vibrations, from starts that learned potentials proposed, and r²SCAN+rVV10, optB88-vdW and RPBE are single points on those structures. optB88-vdW is close kin to rev-vdW-DF2, so their agreement shows little. RPBE has no dispersion, so it binds large fragments too weakly, to the slab and to each other. A star marks what is adsorbed. Energies are electronic, with no zero-point energy unless they say so. PET-MAD ran with D3 dispersion. A covered cell keeps its whole layer, and no barrier to getting through that is counted. Against 15 barriers of small molecules on Ru, Rh, Ir and NiAl, derived from measurements (three are those of functionals that match molecular beams, one of them RPBE), the mean absolute error was 0.41 eV (46% of the mean size) in rev-vdW-DF2, 0.50 (55%) in r²SCAN+rVV10, 0.35 (39%) in optB88-vdW and 0.16 (18%) in RPBE. On average rev-vdW-DF2 put the 7 from the gas 0.56 eV (77%) too low, the 5 splittings on the surface 0.29 eV (31%) too low and the 3 recombinations 0.28 eV (22%) too high. In rev-vdW-DF2, 29 differences between them of over 0.2 eV (0.87 on average) were 58% off, and 86% had the right sign. So rev-vdW-DF2 missed our pass mark (0.2 eV and 25%, with differences under 50% off and 85% right in sign). RPBE met it. Trends between faces are barely tested. No measured case had a halogen, a precursor or a large ligand, or was on Mo or a silicide. That check is of clean faces. Among spectators only two values were checked, water's binding among O on Ru and CO's barrier to burning among O on Rh (with 0.44 of a layer, against the measured 0.5), and the mean absolute error was 0.18 eV (20% of the mean size) in rev-vdW-DF2, 0.33 (37%) in r²SCAN+rVV10, 0.18 (21%) in optB88-vdW and 0.27 (30%) in RPBE. These are too few for a pass."], "members": [{"member": "none", "rev-vdW-DF2": 0.04, "r²SCAN+rVV10": 0.0, "optB88-vdW": 0.08, "RPBE": 0.16}, {"member": "Cl*, 8 in the cell, or 7.9 a nm²", "note": "Its own record lists doubts.", "rev-vdW-DF2": 0.8, "r²SCAN+rVV10": 0.84, "optB88-vdW": 0.99, "RPBE": 1.73}], "agreement": {"margin": 0.05, "all methods but RPBE": {"on_each_member's_sign": {"agree": 1, "disagree": 0, "too_close_to_tell": 1}, "on_each_pair's_order": {"agree": 1, "disagree": 0}}, "all methods": {"on_each_member's_sign": {"agree": 1, "disagree": 0, "too_close_to_tell": 1}, "on_each_pair's_order": {"agree": 1, "disagree": 0}}, "r²SCAN+rVV10 against rev-vdW-DF2": {"on_each_member's_sign": {"agree": 1, "disagree": 0, "too_close_to_tell": 1}, "on_each_pair's_order": {"agree": 1, "disagree": 0}, "mean_difference": 0.0, "mean_absolute_difference_as_percent_of_the_mean_size": 9.5, "mean_absolute_difference_in_changes_between_members_as_percent_of_their_mean_size": 10.5}, "optB88-vdW against rev-vdW-DF2": {"on_each_member's_sign": {"agree": 1, "disagree": 0, "too_close_to_tell": 1}, "on_each_pair's_order": {"agree": 1, "disagree": 0}, "mean_difference": 0.115, "mean_absolute_difference_as_percent_of_the_mean_size": 27.4, "mean_absolute_difference_in_changes_between_members_as_percent_of_their_mean_size": 19.7}, "RPBE against rev-vdW-DF2": {"on_each_member's_sign": {"agree": 1, "disagree": 0, "too_close_to_tell": 1}, "on_each_pair's_order": {"agree": 1, "disagree": 0}, "mean_difference": 0.525, "mean_absolute_difference_as_percent_of_the_mean_size": 125.0, "mean_absolute_difference_in_changes_between_members_as_percent_of_their_mean_size": 106.6}}}]}